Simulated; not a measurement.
{"formula": "La3Pd2Al9", "space_group": "Immm", "property": "electric field gradients and quadrupole couplings", "method": {"name": "r²SCAN", "program": "our DFT code", "known_error": "In our tests on 74 crystals, 83 quadrupole couplings of various elements lay typically 10% from the measured ones, and within 25% four times in five, though small ones can be far off."}, "notes": ["The gradients are for atoms at rest. Vzz is the tensor's principal value of largest size. A coupling is the size of eQVzz/h, for the isotope's tabulated quadrupole moment Q (Stone, IAEA, INDC(NDS)-0833, 2021). A site's number counts its element's sites in the structure's order.", "The gradient at Pd is what is left of large parts that cancel. In our repeats of gradients over 0.3 × 10²¹ V/m² that passed our other checks, our DFT code's and VASP's sizes differed by over a quarter at 3 of 36 sites of Pd and 12 of 55 of Pt."], "caution": "Some of these results are doubtful; see the notes after them.", "structure": {"cell": {"a": 4.432, "b": 10.048, "c": 12.836}, "sites": [["La", "2a", 0, 0, 0], ["La", "4i", 0, 0, 0.3078], ["Pd", "4h", 0, 0.2116, 0.5], ["Al", "2d", 0.5, 0, 0.5], ["Al", "8l", 0, 0.2799, 0.1253], ["Al", "8l", 0, 0.3623, 0.3392]], "relaxed_in": "r²SCAN", "starting_structure": "a calculated one from the Alexandria database"}, "values": {"sites": {"La1": {"Vzz_1e21_V_per_m2": -4.53, "asymmetry": 0.62, "isotope": "139La", "quadrupole_coupling_size_MHz": 22.6, "highest_NQR_line_MHz": 4.65}, "La2": {"Vzz_1e21_V_per_m2": 5.55, "asymmetry": 0.63, "isotope": "139La", "quadrupole_coupling_size_MHz": 27.6, "highest_NQR_line_MHz": 5.67}, "Pd": {"Vzz_1e21_V_per_m2": 2.28, "asymmetry": 0.82, "isotope": "105Pd", "quadrupole_coupling_size_MHz": 36.4, "highest_NQR_line_MHz": 9.9}, "Al1": {"Vzz_1e21_V_per_m2": -1.67, "asymmetry": 0.03, "Vzz_axis": "along c", "isotope": "27Al", "quadrupole_coupling_size_MHz": 5.93, "highest_NQR_line_MHz": 1.78}, "Al2": {"Vzz_1e21_V_per_m2": 1.84, "asymmetry": 0.37, "Vzz_axis": "at 74° to its shortest bond (to Al)", "isotope": "27Al", "quadrupole_coupling_size_MHz": 6.51, "highest_NQR_line_MHz": 1.9}, "Al3": {"Vzz_1e21_V_per_m2": 1.41, "asymmetry": 0.65, "Vzz_axis": "at 89° to its shortest bond (to Pd)", "isotope": "27Al", "quadrupole_coupling_size_MHz": 5.0, "highest_NQR_line_MHz": 1.4}}}, "ground_state": {"method": "r²SCAN", "program": "our DFT code", "energy_above_hull_meV_per_atom": 45, "magnetic_order": "none"}, "notes_on_the_results": {"notes": ["By Löwdin's projections, Al1's p orbital along the axis of Vzz holds 0.77 electrons, and the two across it 0.74 each on average; Al2's p orbital along the axis of Vzz holds 0.67 electrons, and the two across it 0.78 each on average; Al3's p orbital along the axis of Vzz holds 0.70 electrons, and the two across it 0.77 each on average. These counts move charge from anions to cations, so they compare only between sites with like neighbours, and to about 0.03 electron. In our tests an imbalance of under 0.2 electron followed the gradient poorly.", "At La1, La2 and Pd, a coarser mesh of k-points may change the gradient by up to a quarter, or by 0.04 × 10²¹ V/m² where it is small.", "Where the asymmetry is near 1, Vzz's sign and axis say little."]}, "run_times": {"this_property": ["Our DFT code, r²SCAN single point with electric field gradients, 2 runs (14 atoms): 9 s (324 k-points) and 13 s (675 k-points) on 16 vCPUs (AMD EPYC).", "Our DFT code, r²SCAN single point (14 atoms, 324 k-points): 12 s on 16 vCPUs (AMD EPYC).", "Together these used 9.1 vCPU-minutes."]}}